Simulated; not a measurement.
{"series": "Ions by the loss of L from ZrCl4L (L neutral), in the gas", "what_changes": "the ligand L", "about": "These values are gathered from the members' own records, and the series may have further members that aren't given here. A pair of members is compared in the methods that have both. The methods disagree on it if two put it in opposite orders, each by more than any stated margin, and it's otherwise too close to tell if one is within that margin. Signs are counted likewise. A percentage is null where the mean size is within the margin. Agreement between methods doesn't show that they're right.", "quantities": [{"quantity": "the threshold at 0 K of dissociative ionisation, in eV", "methods_and_checks": ["A threshold is the least energy that an electron has to bring for the parts at rest, with no barrier or resonance calculated, and a negative one means that the step gives out energy. Single points in PySCF, in a triple-zeta basis with diffuse functions (quadruple zeta for CCSD(T)), on ωB97X-D3(BJ) structures, with a shared spin–orbit shift and, unless the value is vertical, zero-point energy. A member may never have been made. Each ion has the lowest form that any start reached. Other isomers weren't searched for, and may lie lower. The check that follows covers only the members that are marked as within it. On 16 measured thresholds of dissociative ionisation (of halomethanes, three hydrides and three carbonyls), ωB97M-V is off by a mean of 0.25 eV (2.1%), which passes the limit of 3% that was set beforehand, as do its trends."], "members": [{"member": "e⁻ + ZrCl4(C2H4) → ZrCl4⁺ + C2H4 + 2 e⁻ (L = C2H4, ethylene)", "ωB97M-V": 11.51, "PBE0-D3(BJ)": 11.33, "r²SCAN-D4": 11.27, "B2GP-PLYP-D3(BJ)": 11.54, "CCSD(T)": 11.58}, {"member": "e⁻ + ZrCl4(CO) → ZrCl4⁺ + CO + 2 e⁻ (L = CO, carbonyl)", "ωB97M-V": 11.52, "PBE0-D3(BJ)": 11.39, "r²SCAN-D4": 11.35, "B2GP-PLYP-D3(BJ)": 11.58, "CCSD(T)": 11.62}, {"member": "e⁻ + ZrCl4(PH3) → ZrCl4⁺ + PH3 + 2 e⁻ (L = PH3, phosphine)", "ωB97M-V": 11.67, "PBE0-D3(BJ)": 11.56, "r²SCAN-D4": 11.46, "B2GP-PLYP-D3(BJ)": 11.81, "CCSD(T)": 11.8}, {"member": "e⁻ + ZrCl4(PMe3) → ZrCl4⁺ + PMe3 + 2 e⁻ (L = PMe3, trimethylphosphine)", "ωB97M-V": 12.32, "PBE0-D3(BJ)": 12.22, "r²SCAN-D4": 12.08, "B2GP-PLYP-D3(BJ)": 12.47}, {"member": "e⁻ + ZrCl4(AsH3) → ZrCl4⁺ + AsH3 + 2 e⁻ (L = AsH3, arsine)", "ωB97M-V": 11.58, "PBE0-D3(BJ)": 11.45, "r²SCAN-D4": 11.33, "B2GP-PLYP-D3(BJ)": 11.73, "CCSD(T)": 11.67}, {"member": "e⁻ + ZrCl4(NH3) → ZrCl4⁺ + NH3 + 2 e⁻ (L = NH3, ammine)", "ωB97M-V": 12.25, "PBE0-D3(BJ)": 12.04, "r²SCAN-D4": 11.98, "B2GP-PLYP-D3(BJ)": 12.26, "CCSD(T)": 12.34}, {"member": "e⁻ + ZrCl4(NHMe2) → ZrCl4⁺ + HNMe2 + 2 e⁻ (L = NHMe2, dimethylamine)", "ωB97M-V": 12.41, "PBE0-D3(BJ)": 12.18, "r²SCAN-D4": 12.11, "B2GP-PLYP-D3(BJ)": 12.46}, {"member": "e⁻ + ZrCl4(NMe3) → ZrCl4⁺ + NMe3 + 2 e⁻ (L = NMe3, trimethylamine)", "ωB97M-V": 12.36, "PBE0-D3(BJ)": 12.1, "r²SCAN-D4": 12.02, "B2GP-PLYP-D3(BJ)": 12.43}, {"member": "e⁻ + ZrCl4(py) → ZrCl4⁺ + pyridine + 2 e⁻ (L = py, pyridine)", "ωB97M-V": 12.28, "PBE0-D3(BJ)": 12.07, "r²SCAN-D4": 12.01, "B2GP-PLYP-D3(BJ)": 12.37}, {"member": "e⁻ + ZrCl4(NCMe) → ZrCl4⁺ + MeCN + 2 e⁻ (L = NCMe, acetonitrile)", "ωB97M-V": 12.02, "PBE0-D3(BJ)": 11.82, "r²SCAN-D4": 11.78, "B2GP-PLYP-D3(BJ)": 12.07, "CCSD(T)": 12.12}, {"member": "e⁻ + ZrCl4(OH2) → ZrCl4⁺ + H2O + 2 e⁻ (L = OH2, aqua)", "ωB97M-V": 11.94, "PBE0-D3(BJ)": 11.7, "r²SCAN-D4": 11.68, "B2GP-PLYP-D3(BJ)": 11.92, "CCSD(T)": 12.02}, {"member": "e⁻ + ZrCl4(OMe2) → ZrCl4⁺ + Me2O + 2 e⁻ (L = OMe2, dimethyl ether)", "ωB97M-V": 12.06, "PBE0-D3(BJ)": 11.79, "r²SCAN-D4": 11.77, "B2GP-PLYP-D3(BJ)": 12.1}, {"member": "e⁻ + ZrCl4(thf) → ZrCl4⁺ + THF + 2 e⁻ (L = thf, tetrahydrofuran)", "ωB97M-V": 12.27, "PBE0-D3(BJ)": 11.99, "r²SCAN-D4": 11.97, "B2GP-PLYP-D3(BJ)": 12.33}, {"member": "e⁻ + ZrCl4(SMe2) → ZrCl4⁺ + Me2S + 2 e⁻ (L = SMe2, dimethyl sulfide)", "ωB97M-V": 12.06, "PBE0-D3(BJ)": 11.91, "r²SCAN-D4": 11.82, "B2GP-PLYP-D3(BJ)": 12.17}], "agreement": {"margin": 0.05, "all methods": {"on_each_member's_sign": {"agree": 14, "disagree": 0}, "on_each_pair's_order": {"agree": 75, "disagree": 0, "too_close_to_tell": 16}}, "PBE0-D3(BJ) against ωB97M-V": {"on_each_member's_sign": {"agree": 14, "disagree": 0}, "on_each_pair's_order": {"agree": 78, "disagree": 0, "too_close_to_tell": 13}, "mean_difference": -0.193, "mean_absolute_difference_as_percent_of_the_mean_size": 1.6, "mean_absolute_difference_in_changes_between_members_as_percent_of_their_mean_size": 19.1}, "r²SCAN-D4 against ωB97M-V": {"on_each_member's_sign": {"agree": 14, "disagree": 0}, "on_each_pair's_order": {"agree": 75, "disagree": 0, "too_close_to_tell": 16}, "mean_difference": -0.259, "mean_absolute_difference_as_percent_of_the_mean_size": 2.2, "mean_absolute_difference_in_changes_between_members_as_percent_of_their_mean_size": 12.7}, "B2GP-PLYP-D3(BJ) against ωB97M-V": {"on_each_member's_sign": {"agree": 14, "disagree": 0}, "on_each_pair's_order": {"agree": 79, "disagree": 0, "too_close_to_tell": 12}, "mean_difference": 0.0707, "mean_absolute_difference_as_percent_of_the_mean_size": 0.6, "mean_absolute_difference_in_changes_between_members_as_percent_of_their_mean_size": 16.0}, "CCSD(T) against ωB97M-V": {"on_each_member's_sign": {"agree": 7, "disagree": 0}, "on_each_pair's_order": {"agree": 19, "disagree": 0, "too_close_to_tell": 2}, "mean_difference": 0.0943, "mean_absolute_difference_as_percent_of_the_mean_size": 0.8, "mean_absolute_difference_in_changes_between_members_as_percent_of_their_mean_size": 6.4}}}, {"quantity": "the threshold at 0 K of dissociative attachment, with the electron on what remains, in eV", "methods_and_checks": ["A threshold is the least energy that an electron has to bring for the parts at rest, with no barrier or resonance calculated, and a negative one means that the step gives out energy. Single points in PySCF, in a triple-zeta basis with diffuse functions (quadruple zeta for CCSD(T)), on ωB97X-D3(BJ) structures, with a shared spin–orbit shift and, unless the value is vertical, zero-point energy. A member may never have been made. Each ion has the lowest form that any start reached. Other isomers weren't searched for, and may lie lower. Thresholds of attachment aren't checked against measurements."], "members": [{"member": "e⁻ + ZrCl4(C2H4) → ZrCl4⁻ + C2H4 (L = C2H4, ethylene)", "ωB97M-V": -1.47, "PBE0-D3(BJ)": -1.36, "r²SCAN-D4": -1.32, "B2GP-PLYP-D3(BJ)": -1.28, "CCSD(T)": -1.39}, {"member": "e⁻ + ZrCl4(CO) → ZrCl4⁻ + CO (L = CO, carbonyl)", "ωB97M-V": -1.46, "PBE0-D3(BJ)": -1.31, "r²SCAN-D4": -1.24, "B2GP-PLYP-D3(BJ)": -1.24, "CCSD(T)": -1.35}, {"member": "e⁻ + ZrCl4(PH3) → ZrCl4⁻ + PH3 (L = PH3, phosphine)", "ωB97M-V": -1.32, "PBE0-D3(BJ)": -1.13, "r²SCAN-D4": -1.13, "B2GP-PLYP-D3(BJ)": -1.01, "CCSD(T)": -1.17}, {"member": "e⁻ + ZrCl4(PMe3) → ZrCl4⁻ + PMe3 (L = PMe3, trimethylphosphine)", "ωB97M-V": -0.67, "PBE0-D3(BJ)": -0.47, "r²SCAN-D4": -0.51, "B2GP-PLYP-D3(BJ)": -0.35}, {"member": "e⁻ + ZrCl4(AsH3) → ZrCl4⁻ + AsH3 (L = AsH3, arsine)", "ωB97M-V": -1.41, "PBE0-D3(BJ)": -1.25, "r²SCAN-D4": -1.26, "B2GP-PLYP-D3(BJ)": -1.09, "CCSD(T)": -1.3}, {"member": "e⁻ + ZrCl4(NH3) → ZrCl4⁻ + NH3 (L = NH3, ammine)", "ωB97M-V": -0.74, "PBE0-D3(BJ)": -0.66, "r²SCAN-D4": -0.61, "B2GP-PLYP-D3(BJ)": -0.56, "CCSD(T)": -0.63}, {"member": "e⁻ + ZrCl4(NHMe2) → ZrCl4⁻ + HNMe2 (L = NHMe2, dimethylamine)", "ωB97M-V": -0.58, "PBE0-D3(BJ)": -0.52, "r²SCAN-D4": -0.48, "B2GP-PLYP-D3(BJ)": -0.36}, {"member": "e⁻ + ZrCl4(NMe3) → ZrCl4⁻ + NMe3 (L = NMe3, trimethylamine)", "ωB97M-V": -0.63, "PBE0-D3(BJ)": -0.59, "r²SCAN-D4": -0.57, "B2GP-PLYP-D3(BJ)": -0.39}, {"member": "e⁻ + ZrCl4(py) → ZrCl4⁻ + pyridine (L = py, pyridine)", "ωB97M-V": -0.7, "PBE0-D3(BJ)": -0.63, "r²SCAN-D4": -0.58, "B2GP-PLYP-D3(BJ)": -0.45}, {"member": "e⁻ + ZrCl4(NCMe) → ZrCl4⁻ + MeCN (L = NCMe, acetonitrile)", "ωB97M-V": -0.97, "PBE0-D3(BJ)": -0.87, "r²SCAN-D4": -0.81, "B2GP-PLYP-D3(BJ)": -0.75, "CCSD(T)": -0.85}, {"member": "e⁻ + ZrCl4(OH2) → ZrCl4⁻ + H2O (L = OH2, aqua)", "ωB97M-V": -1.05, "PBE0-D3(BJ)": -1.0, "r²SCAN-D4": -0.91, "B2GP-PLYP-D3(BJ)": -0.9, "CCSD(T)": -0.95}, {"member": "e⁻ + ZrCl4(OMe2) → ZrCl4⁻ + Me2O (L = OMe2, dimethyl ether)", "ωB97M-V": -0.93, "PBE0-D3(BJ)": -0.9, "r²SCAN-D4": -0.82, "B2GP-PLYP-D3(BJ)": -0.72}, {"member": "e⁻ + ZrCl4(thf) → ZrCl4⁻ + THF (L = thf, tetrahydrofuran)", "ωB97M-V": -0.71, "PBE0-D3(BJ)": -0.7, "r²SCAN-D4": -0.62, "B2GP-PLYP-D3(BJ)": -0.49}, {"member": "e⁻ + ZrCl4(SMe2) → ZrCl4⁻ + Me2S (L = SMe2, dimethyl sulfide)", "ωB97M-V": -0.92, "PBE0-D3(BJ)": -0.78, "r²SCAN-D4": -0.77, "B2GP-PLYP-D3(BJ)": -0.65}], "agreement": {"margin": 0.05, "all methods": {"on_each_member's_sign": {"agree": 14, "disagree": 0}, "on_each_pair's_order": {"agree": 75, "disagree": 0, "too_close_to_tell": 16}}, "PBE0-D3(BJ) against ωB97M-V": {"on_each_member's_sign": {"agree": 14, "disagree": 0}, "on_each_pair's_order": {"agree": 77, "disagree": 0, "too_close_to_tell": 14}, "mean_difference": 0.0993, "mean_absolute_difference_as_percent_of_the_mean_size": 10.3, "mean_absolute_difference_in_changes_between_members_as_percent_of_their_mean_size": 19.2}, "r²SCAN-D4 against ωB97M-V": {"on_each_member's_sign": {"agree": 14, "disagree": 0}, "on_each_pair's_order": {"agree": 75, "disagree": 0, "too_close_to_tell": 16}, "mean_difference": 0.138, "mean_absolute_difference_as_percent_of_the_mean_size": 14.2, "mean_absolute_difference_in_changes_between_members_as_percent_of_their_mean_size": 12.6}, "B2GP-PLYP-D3(BJ) against ωB97M-V": {"on_each_member's_sign": {"agree": 14, "disagree": 0}, "on_each_pair's_order": {"agree": 78, "disagree": 0, "too_close_to_tell": 13}, "mean_difference": 0.237, "mean_absolute_difference_as_percent_of_the_mean_size": 24.5, "mean_absolute_difference_in_changes_between_members_as_percent_of_their_mean_size": 16.0}, "CCSD(T) against ωB97M-V": {"on_each_member's_sign": {"agree": 7, "disagree": 0}, "on_each_pair's_order": {"agree": 19, "disagree": 0, "too_close_to_tell": 2}, "mean_difference": 0.111, "mean_absolute_difference_as_percent_of_the_mean_size": 9.3, "mean_absolute_difference_in_changes_between_members_as_percent_of_their_mean_size": 7.1}}}]}